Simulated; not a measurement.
{"formula": "BeZnSn2As4", "space_group": "I-4", "property": "point defect", "of": {"defect": "Sn on Zn's site"}, "method": {"name": "HSE06 supercell at one k-point, with the atoms held where r²SCAN left them after a search in PBEsol, and corrected for its size", "program": "VASP 6.6.1, with our DFT code for the band gap and the permittivities, our DFT code for the step to the valence-band top, and pydefect 0.10.1 for the correction", "known_error": "This sort of defect wasn't checked systematically, but donors' levels deeper than 0.1 eV were 0.3 eV from measured ones on average, and anion vacancies' 0.5 eV. Any check of this hybrid's levels against measurement, here or in the notes, used r²SCAN's step from the supercell's highest filled level to the valence-band top. None was repeated with the hybrid's own step, which is used here. That step is calculated in our DFT code, and is taken to be the same in VASP."}, "notes": ["Charges from +2 to 0 were calculated, in a supercell of 48 atoms whose images lie 10.7 Å apart. There, at one mean-value k-point, away from Γ, VASP relaxed nine defect structures with PBEsol, and then, with r²SCAN, the best at each charge that the defect held. A relaxation stops, often at its first step in the second functional, once it is predicted to gain under 4 meV more in the first or 8 meV in the second, and that gain is counted. One that runs out of steps may have up to 50 meV left. The size correction (after Kumagai and Oba) uses a static permittivity of 14.3 to 14.4 by axis.", "Only the nearest neighbours are listed, so longer bonds may be left out.", "The remaining notes are on the crystal's structure and ground state.", "With spin–orbit coupling a gap in r²SCAN is usually too narrow, so it needn't be nearer the real one than the gap without."], "caution": "Some of these results are doubtful; see the notes after them.", "structure": {"cell": {"a": 5.73, "c": 11.554}, "sites": [["Be", "2a", 0, 0, 0], ["Zn", "2c", 0, 0.5, 0.25], ["Sn", "2b", 0, 0, 0.5], ["Sn", "2d", 0, 0.5, 0.75], ["As", "8g", 0.2119, 0.2362, 0.1197]], "relaxed_in": "r²SCAN", "starting_structure": "a calculated one from the Open Quantum Materials Database"}, "values": {"host_band_gap_eV": 1.15, "stable_charges": [2, 1, 0], "further_charges_may_be_stable": true, "transition_levels": [{"charges": "+2/+1", "above_valence_band_eV": null, "below_conduction_band_eV": null}, {"charges": "+1/0", "above_valence_band_eV": null, "below_conduction_band_eV": null}]}, "ground_state": {"method": "r²SCAN", "program": "our DFT code", "energy_above_hull_meV_per_atom": 5, "magnetic_order": "none"}, "notes_on_the_results": {"notes": ["VASP then ran HSE06 on three of the defect's structures and on the perfect cell, with the atoms held. Those are the states that were stable in r²SCAN or might become so, and the hybrid hasn't tested any other charge. The valence-band top is the perfect cell's highest level, moved by HSE06's own step from its k-point to the true top, and the gap of 1.2 eV is HSE06's by our DFT code. These values leave out spin–orbit coupling, which narrows the ground state's gap by 0.11 eV. The step from the perfect cell's highest filled level to the valence-band top is 0.55 eV, by two HSE06 runs in our DFT code on r²SCAN's structures: the perfect supercell at its one k-point, and the crystal's own cell on a k-mesh. Having only one k-point shifts that level, usually downwards through the exact exchange, and counting the step from it cancels that error.", "A carrier is widely spread in the hybrid. In so small a cell its exchange with itself and the size correction then make its level too deep, so that isn't settled.", "As the Fermi level rises through the gap, the defect's charge goes from +2 to +1, then 0. (+2/+1) isn't settled, and came out 0.95 eV above the valence-band top and 0.20 eV below the conduction-band bottom. (+1/0) isn't settled, and came out 1.14 eV above the valence-band top and 0.01 eV below the conduction-band bottom. No negative state was found to be stable in the gap.", "Counting from the valence-band top, the study from r²SCAN's energies, in the same gap, has (+2/+1) at 1.01 eV; (+1/0) not settled.", "At a charge of +2, it has 4 As at 2.60 Å, where Zn had 4 As at 2.45 Å. At a charge of +1, with one unpaired electron and 32% of the atoms' spin on three Sn and one As, it has 4 As at 2.64 Å, where Zn had 4 As at 2.45 Å. At a charge of 0, it has 4 As at 2.64 Å, where Zn had 4 As at 2.45 Å.", "At a charge of +1 and 0 a carrier has a wide orbital, which in so small a cell gains up to 0.11 eV too much by exchange with itself, so it may be bound that much less.", "No run was made at a negative charge, since the search stops where PBEsol shows no level of the defect's own for more electrons, so such a state isn't ruled out.", "The remaining notes are on the crystal's structure and ground state.", "At its size, the gap in r²SCAN is typically 20 to 40% too narrow, by our tests, and can be under half the real one."]}, "run_times": {"this_property": ["Our DFT code, r²SCAN single point (8 atoms, 4×4×4 k-mesh): 10 s on 4 vCPUs (Intel Xeon Platinum 8488C).", "Our DFT code, HSE06 single point with band energies (8 atoms, 75 k-points, bands at 2 k-points): 56 s on 16 vCPUs (AMD EPYC).", "Our DFT code, r²SCAN single point with band energies (8 atoms, 5×5×5 k-mesh, bands at 4 k-points): 11 s on 4 vCPUs (Intel Xeon Platinum 8488C).", "Our DFT code, r²SCAN DFPT Γ-point phonons, permittivity and Born charges with their ground state (8 atoms, 200 k-points, further k-points of its own for the field's response): 5.3 min on 4 vCPUs (Intel Xeon 6975P-C).", "pydefect, finite-size charge corrections, 9 runs: 2 to 3 s each on 4 vCPUs, summing to 20 s.", "Our DFT code, HSE06 single point of the perfect supercell for the step to the valence-band top (48 atoms, 1 k-point): 10 s on 16 vCPUs (Intel Xeon).", "Our DFT code, HSE06 single point with band edges for the step to the valence-band top (8 atoms, 125 k-points): 10 s on 16 vCPUs (Intel Xeon).", "Its runs, timed or not, include those on the perfect crystal, and the semilocal search for the defect's structures."]}}